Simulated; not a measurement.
{"formula": "NH4B6PO10(OH)4·H2O", "space_group": "P-1", "property": "refractive index and optical absorption", "method": {"name": "r²SCAN+rVV10 by independent particles, moved to HSE06's gap, without excitons, local fields, phonons or spin–orbit coupling", "program": "dft", "known_error": "In our tests on 54 crystals with direct gaps over 1.2 eV, it missed the refractive index measured below the gap by 3% on average, while Abbe numbers were about a quarter too high, and absorption near the edge was often only half the measured."}, "notes": ["Local fields would lower the index and the absorption most for light polarised perpendicular to its chains.", "The onsets share the error of HSE06's gap. In our tests on 19 crystals other than halides to which it gave over 6 eV, HSE06 missed the measured gap, mostly an edge of absorption, by 0.65 eV on average, and was usually too narrow.", "The remaining notes are on the crystal's structure and ground state.", "The gap in r²SCAN+rVV10 is typically 20 to 30% too narrow, by our tests."], "structure": {"cell": {"a": 7.876, "b": 9.092, "c": 9.866, "alpha": 69.51, "beta": 71.36, "gamma": 68.33}, "sites": [["N", "2i", 0.1387, 0.1287, 0.3523], ["H", "2i", 0.0269, 0.105, 0.3379], ["H", "2i", 0.0898, 0.1873, 0.4351], ["H", "2i", 0.1405, 1.0163, 0.7222], ["H", "2i", 0.1442, 0.5819, 0.4884], ["H", "2i", 0.1341, 0.5858, 0.8551], ["H", "2i", 0.1966, 0.2009, 0.2557], ["H", "2i", 0.2391, 0.0209, 0.3831], ["H", "2i", 0.2865, 0.8732, 0.6588], ["H", "2i", 0.333, 0.3331, 0.0013], ["H", "2i", 0.3947, 0.36, 0.3448], ["B", "2i", 0.0483, 0.7816, 0.0385], ["B", "2i", 0.0883, 0.6615, 0.2924], ["B", "2i", 0.2222, 0.4963, 0.1186], ["B", "2i", 0.2732, 0.4326, 0.7293], ["B", "2i", 0.4446, 0.2831, 0.5445], ["B", "2i", 0.4999, 0.1599, 0.7969], ["P", "2i", 0.2632, 0.9767, 0.0082], ["O", "2i", -0.0122, 0.7804, 0.1944], ["O", "2i", 0.0606, 0.6745, 0.4312], ["O", "2i", 0.1092, 0.1335, 0.0373], ["O", "2i", 0.1309, 0.6184, 0.0166], ["O", "2i", 0.143, 0.5704, 0.759], ["O", "2i", 0.1683, 0.9578, 0.6488], ["O", "2i", 0.1911, 0.8724, 0.9602], ["O", "2i", 0.2165, 0.5221, 0.2511], ["O", "2i", 0.3053, 0.417, 0.5873], ["O", "2i", 0.3217, 0.3449, 0.0996], ["O", "2i", 0.3252, 0.878, 0.155], ["O", "2i", 0.3714, 0.3125, 0.8287], ["O", "2i", 0.4241, 0.0177, 0.8813], ["O", "2i", 0.4798, 0.2722, 0.4037], ["O", "2i", 0.4533, 0.8332, 0.3584]], "relaxed_in": "r²SCAN+rVV10", "starting_structure": "a measured one from the Crystallography Open Database"}, "values": {"refractive_index_at_long_wavelengths": 1.51, "electronic_permittivity": 2.27, "refractive_index_at_589_nm": 1.51, "refractive_index_at_589_nm_by_polarisation": {"at 33° from a": 1.46, "at 44° from b": 1.54, "at 39° from c": 1.55}, "birefringence_at_long_wavelengths": 0.084, "birefringence_at_589_nm": 0.086, "abbe_number": 94, "onset_of_direct_absorption_at_1_per_μm_eV": 8.65, "onset_above_band_gap_eV": 0.74, "onset_of_direct_absorption_at_10_per_μm_eV": 9.75, "direct_absorption_at_589_nm_per_μm": 0, "efficiency_of_an_ideal_solar_cell_0.5_μm_thick_by_direct_absorption_percent": 0.0}, "ground_state": {"method": "r²SCAN+rVV10", "program": "dft", "energy_above_hull_meV_per_atom": 1, "magnetic_order": "none"}, "notes_on_the_results": {"notes": ["Every transition is moved up by 1.43 eV, which makes the least direct gap 7.91 eV, as in HSE06. That is also its band gap.", "The transition across r²SCAN+rVV10's least direct gap, at Γ, is forbidden or nearly so: its Kane energy 2|p|²/m is under 0.01 eV. The first transition at that point whose mean Kane energy is 1 eV or more lies 1.02 eV higher.", "Direct absorption that is under 1 per μm, but can still matter in a thick piece, begins at the least direct gap of 7.91 eV.", "Some polarisation reaches 1 per μm at 8.14 eV, and at 9.17 eV all of them do, a spread of 1.03 eV. The first polarisation lies at 49° from b and the last at 45° from c, 70° apart.", "Up to 15 eV, the mean ε₂, smoothed by 0.1 eV, has peaks of 2.3 at 10.5 eV and 2.1 at 12.5 eV.", "The remaining notes are on the crystal's structure and ground state.", "Its volume ends 6% smaller than in the measured structure from which it began. The calculation leaves out thermal and zero-point expansion."]}, "run_times": {"this_property": ["HSE06 single point with band energies (66 atoms, 12 k-points, bands at 6 k-points): 35 s on 32 vCPUs (AMD EPYC).", "r²SCAN+rVV10 single point with independent-particle optics (66 atoms, 36 k-points, 288 bands, k·p interpolation between the k-points): 42 s on 16 vCPUs (AMD EPYC).", "r²SCAN+rVV10 single point with independent-particle optics (66 atoms, 36 k-points, 1 k-point for the optics, 111 empty bands): 42 s on 16 vCPUs (AMD EPYC).", "Together these used 41 vCPU-minutes."]}}